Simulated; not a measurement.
{"formula": "LaNbO4", "space_group": "C2/c", "property": "point defect", "of": {"defect": "O vacancy", "site": ["O", "8f", 0.1497, 0.2949, 0.6602]}, "method": {"name": "DD-RSH-CAM supercell at one k-point, with the atoms held where r²SCAN left them after a search in PBEsol, and corrected for its size", "program": "VASP 6.6.1, with our DFT code for the band gap and the permittivities, and pydefect 0.10.1 for the correction", "known_error": "Seven anion vacancies' levels were 0.2 eV from measured ones on average."}, "notes": ["VASP then ran DD-RSH-CAM on three of the defect's structures and on the perfect cell, with the atoms held. Those are the states that were stable in r²SCAN or might become so, and the hybrid hasn't tested any other charge. The valence-band top is the perfect cell's highest level, moved by r²SCAN's step from its k-point to the true top, and the gap of 6.6 eV is DD-RSH-CAM's by our DFT code. DD-RSH-CAM's share of exact exchange falls from 100% at short range to 23% at long range, which is the inverse of the crystal's electronic permittivity, and is half way between at 0.3 Å. Where a band edge is made of d levels whose shell isn't full, DD-RSH-CAM's gap can be far too wide: by 1 to 3 eV in the monoxides from MnO to NiO (Liu et al., 2020, J. Phys.: Condens. Matter 32, 015502). In our tests it is 0.7 eV too wide in TiO₂, whose shell is empty, and in LiCoO₂, whose cobalt has no moment, it is 6.5 eV where HSE06 gives 4.2.", "The remaining notes are on the crystal's structure and ground state.", "In a wide-gap oxide of Ti, V, Nb, Ta, Mo or W, the gap in r²SCAN is typically 0 to 15% below the measured edge of absorption, by our tests."], "caution": "Some of these results are doubtful; see the notes after them.", "structure": {"cell": {"a": 7.401, "b": 11.563, "c": 5.241, "beta": 131.53}, "sites": [["La", "4e", 0, 0.1287, 0.25], ["Nb", "4e", 0, 0.6069, 0.25], ["O", "8f", 0.1497, 0.2949, 0.6602], ["O", "8f", 0.2386, 0.4665, 0.179]], "relaxed_in": "r²SCAN", "starting_structure": "a measured one from the Crystallography Open Database"}, "values": {"host_band_gap_eV": 6.59, "stable_charges": [2, 1, 0], "further_charges_may_be_stable": true, "transition_levels": [{"charges": "+2/+1", "above_valence_band_eV": 4.53, "below_conduction_band_eV": 2.05}, {"charges": "+1/0", "above_valence_band_eV": 4.63, "below_conduction_band_eV": 1.96}]}, "ground_state": {"method": "r²SCAN", "program": "our DFT code", "energy_above_hull_meV_per_atom": 0, "magnetic_order": "none"}, "notes_on_the_results": {"notes": ["Charges from +2 to 0 were calculated, in a supercell of 60 atoms whose images lie 10.3 Å apart. There, at one mean-value k-point, away from Γ, VASP relaxed six defect structures with PBEsol, and then, with r²SCAN, the best at each charge that the defect held. A relaxation stops, often at its first step in the second functional, once it is predicted to gain under 4 meV more in the first or 8 meV in the second, and that gain is counted. One that runs out of steps may have up to 50 meV left. The size correction (after Kumagai and Oba) uses a static permittivity of 14 to 41 by axis. Of two sites it is on the one that is lowest at a charge of +2, by 0.24 eV in PBEsol. Its other charges were started only there, and on another site its levels may differ.", "As the Fermi level rises through the gap, the defect's charge goes from +2 to +1, then 0. (+2/+1) lies 4.53 eV above the valence-band top and 2.05 eV below the conduction-band bottom. (+1/0) lies 4.63 eV above the valence-band top and 1.96 eV below the conduction-band bottom. No negative state was found to be stable in the gap.", "Counting from the valence-band top, the study from r²SCAN's energies, in HSE06's gap of 5.4 eV, has (+2/+1) at 3.65 eV; (+1/0) at 3.86 eV. That puts (+2/+1) 1.72 eV and (+1/0) 1.51 eV below HSE06's conduction-band bottom.", "At a charge of +2, its nearest Nb (at first 1.85 Å away) moves about 0.5 Å outwards. At a charge of +1, with one unpaired electron and 71% of the atoms' spin on one Nb, its nearest Nb (at first 1.85 Å away) moves about 0.2 Å outwards. At a charge of 0, its nearest Nb (at first 1.85 Å away) moves about 0.1 Å inwards.", "At a charge of 0, DD-RSH-CAM leaves a force of 1.1 eV/Å, net of any in the perfect cell, on an atom, so that state might gain up to some tenths of an eV by relaxing.", "No run was made at a negative charge, since the search stops where PBEsol shows no level of the defect's own for more electrons, so such a state isn't ruled out.", "The charge +1 is stable by only 0.05 eV, which is within this method's error, so it may not be stable at all."]}, "run_times": {"this_property": ["Our DFT code, r²SCAN DFPT permittivity and Born charges with their ground state (12 atoms, 60 k-points, further k-points of its own for the field's response): 8 s on 16 vCPUs (AMD EPYC).", "Our DFT code, RPA@r²SCAN dielectric matrix at one q-point with its ground state (12 atoms, 4 k-points, 700 empty bands, 150 eV screening cutoff): 11 s on 16 vCPUs (AMD EPYC).", "Our DFT code, DD-RSH-CAM single point (12 atoms, 32 k-points): 34 s on 16 vCPUs (AMD EPYC).", "Our DFT code, DD-RSH-CAM's screened stand-in single point with band energies (12 atoms, 32 k-points, bands at 6 k-points): 52 s on 16 vCPUs (AMD EPYC).", "Our DFT code, r²SCAN single point (12 atoms, 60 k-points): 9 s on 4 vCPUs (AMD EPYC).", "Our DFT code, HSE06 single point with band energies (12 atoms, 32 k-points, bands at 6 k-points): 83 s on 16 vCPUs (AMD EPYC).", "Our DFT code, r²SCAN single point with band energies (12 atoms, 128 k-points, bands at 4 k-points): 12 s on 4 vCPUs (AMD EPYC).", "Our DFT code, r²SCAN DFPT Γ-point phonons, permittivity and Born charges with their ground state (12 atoms, 60 k-points, further k-points of its own for the field's response): 13 s on 16 vCPUs (AMD EPYC).", "Our DFT code, r²SCAN DFPT Γ-point phonons with their ground state (12 atoms, 224 k-points): 48 s on 16 vCPUs (Intel Xeon).", "pydefect, finite-size charge corrections, 9 runs: 1 to 4 s each on 4 vCPUs (AMD EPYC), summing to 20 s.", "Its runs, timed or not, include those on the perfect crystal, and the semilocal search for the defect's structures."]}}